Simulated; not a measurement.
{"series": "The ions of RuIₙ(CO), in the gas", "what_changes": "the number of I ligands, n", "about": "These values are gathered from the members' own records, and the series may have further members that aren't given here. A pair of members is compared in the methods that have both. The methods disagree on it if two put it in opposite orders, each by more than any stated margin, and it's otherwise too close to tell if one is within that margin. Signs are counted likewise. A percentage is null where the mean size is within the margin. Agreement between methods doesn't show that they're right.", "quantities": [{"quantity": "the vertical ionisation energy, in eV", "methods_and_checks": ["Single points in PySCF, in a triple-zeta basis with diffuse functions (quadruple zeta for CCSD(T)), on ωB97X-D3(BJ) structures, with a shared spin–orbit shift and, unless the value is vertical, zero-point energy. A member may never have been made. The check that follows covers only the members that are marked as within it. On 24 measured vertical ionisation energies of transition metals' compounds (d⁰ and d¹⁰ halides and oxides, metallocenes and two carbonyls), ωB97M-V is off by a mean of 0.22 eV (2.3%), which passes the limit of 5% that was set beforehand, as do its trends."], "members": [{"member": "Ru(CO)", "ωB97M-V": 7.68, "PBE0-D3(BJ)": 7.75, "r²SCAN-D4": 7.87, "B2GP-PLYP-D3(BJ)": 7.85, "CCSD(T)": 7.7}, {"member": "RuI(CO)", "note": "The methods disagree on the spin of RuI(CO): the doublet is lower in B2GP-PLYP-D3(BJ), by up to 0.02 eV. The relaxed RuI(CO) is taken as the quartet in every method.", "ωB97M-V": 8.48, "PBE0-D3(BJ)": 8.49, "r²SCAN-D4": 8.47, "B2GP-PLYP-D3(BJ)": 8.52, "CCSD(T)": 8.54}, {"member": "RuI2(CO)", "ωB97M-V": 8.83, "PBE0-D3(BJ)": 8.51, "r²SCAN-D4": 8.32, "B2GP-PLYP-D3(BJ)": 8.45, "CCSD(T)": 8.56}], "agreement": {"margin": 0.05, "all methods": {"on_each_member's_sign": {"agree": 3, "disagree": 0}, "on_each_pair's_order": {"agree": 2, "disagree": 1}}, "PBE0-D3(BJ) against ωB97M-V": {"on_each_member's_sign": {"agree": 3, "disagree": 0}, "on_each_pair's_order": {"agree": 2, "disagree": 0, "too_close_to_tell": 1}, "mean_difference": -0.08, "mean_absolute_difference_as_percent_of_the_mean_size": 1.6, "mean_absolute_difference_in_changes_between_members_as_percent_of_their_mean_size": 33.9}, "r²SCAN-D4 against ωB97M-V": {"on_each_member's_sign": {"agree": 3, "disagree": 0}, "on_each_pair's_order": {"agree": 2, "disagree": 1}, "mean_difference": -0.11, "mean_absolute_difference_as_percent_of_the_mean_size": 2.8, "mean_absolute_difference_in_changes_between_members_as_percent_of_their_mean_size": 60.9}, "B2GP-PLYP-D3(BJ) against ωB97M-V": {"on_each_member's_sign": {"agree": 3, "disagree": 0}, "on_each_pair's_order": {"agree": 2, "disagree": 1}, "mean_difference": -0.0567, "mean_absolute_difference_as_percent_of_the_mean_size": 2.4, "mean_absolute_difference_in_changes_between_members_as_percent_of_their_mean_size": 47.8}, "CCSD(T) against ωB97M-V": {"on_each_member's_sign": {"agree": 3, "disagree": 0}, "on_each_pair's_order": {"agree": 2, "disagree": 0, "too_close_to_tell": 1}, "mean_difference": -0.0633, "mean_absolute_difference_as_percent_of_the_mean_size": 1.4, "mean_absolute_difference_in_changes_between_members_as_percent_of_their_mean_size": 28.7}}}, {"quantity": "the adiabatic ionisation energy, in eV", "methods_and_checks": ["Single points in PySCF, in a triple-zeta basis with diffuse functions (quadruple zeta for CCSD(T)), on ωB97X-D3(BJ) structures, with a shared spin–orbit shift and, unless the value is vertical, zero-point energy. A member may never have been made. Each ion has the lowest form that any start reached. Other isomers weren't searched for, and may lie lower. The check that follows covers only the members that are marked as within it. On 23 measured adiabatic ionisation energies of transition metals' compounds (small oxides, carbonyls, Cp compounds and three monofluorides), ωB97M-V is off by a mean of 0.22 eV (2.9%), which passes the limit of 5% that was set beforehand, as do its trends."], "members": [{"member": "Ru(CO)", "ωB97M-V": 7.4, "PBE0-D3(BJ)": 7.59, "r²SCAN-D4": 7.8, "B2GP-PLYP-D3(BJ)": 7.68, "CCSD(T)": 7.53}, {"member": "RuI(CO)", "note": "The methods disagree on the spin of RuI(CO): the doublet is lower in B2GP-PLYP-D3(BJ), by up to 0.02 eV. The relaxed RuI(CO) is taken as the quartet in every method.", "ωB97M-V": 8.1, "PBE0-D3(BJ)": 8.1, "r²SCAN-D4": 8.0, "B2GP-PLYP-D3(BJ)": 8.08, "CCSD(T)": 8.11}, {"member": "RuI2(CO)", "note": "The methods disagree on the spin of RuI2(CO)⁺: the quartet is lower in PBE0-D3(BJ) and r²SCAN-D4, by up to 0.07 eV. The relaxed RuI2(CO)⁺ is taken as the doublet in every method.", "ωB97M-V": 8.71, "PBE0-D3(BJ)": 8.6, "r²SCAN-D4": 8.48, "B2GP-PLYP-D3(BJ)": 8.23, "CCSD(T)": 8.47}], "agreement": {"margin": 0.05, "all methods": {"on_each_member's_sign": {"agree": 3, "disagree": 0}, "on_each_pair's_order": {"agree": 3, "disagree": 0}}, "PBE0-D3(BJ) against ωB97M-V": {"on_each_member's_sign": {"agree": 3, "disagree": 0}, "on_each_pair's_order": {"agree": 3, "disagree": 0}, "mean_difference": 0.0267, "mean_absolute_difference_as_percent_of_the_mean_size": 1.2, "mean_absolute_difference_in_changes_between_members_as_percent_of_their_mean_size": 22.9}, "r²SCAN-D4 against ωB97M-V": {"on_each_member's_sign": {"agree": 3, "disagree": 0}, "on_each_pair's_order": {"agree": 3, "disagree": 0}, "mean_difference": 0.0233, "mean_absolute_difference_as_percent_of_the_mean_size": 3.0, "mean_absolute_difference_in_changes_between_members_as_percent_of_their_mean_size": 48.1}, "B2GP-PLYP-D3(BJ) against ωB97M-V": {"on_each_member's_sign": {"agree": 3, "disagree": 0}, "on_each_pair's_order": {"agree": 3, "disagree": 0}, "mean_difference": -0.0733, "mean_absolute_difference_as_percent_of_the_mean_size": 3.2, "mean_absolute_difference_in_changes_between_members_as_percent_of_their_mean_size": 58.0}, "CCSD(T) against ωB97M-V": {"on_each_member's_sign": {"agree": 3, "disagree": 0}, "on_each_pair's_order": {"agree": 3, "disagree": 0}, "mean_difference": -0.0333, "mean_absolute_difference_as_percent_of_the_mean_size": 1.6, "mean_absolute_difference_in_changes_between_members_as_percent_of_their_mean_size": 28.2}}}, {"quantity": "the adiabatic electron affinity, in eV", "methods_and_checks": ["Single points in PySCF, in a triple-zeta basis with diffuse functions (quadruple zeta for CCSD(T)), on ωB97X-D3(BJ) structures, with a shared spin–orbit shift and, unless the value is vertical, zero-point energy. A member may never have been made. Each ion has the lowest form that any start reached. Other isomers weren't searched for, and may lie lower. The check that follows covers only the members that are marked as within it. On 36 measured adiabatic electron affinities of transition metals' compounds (mostly oxides and carbonyls, with only two halides), ωB97M-V is off by a mean of 0.20 eV (9.8%), which passes the limit of 12% that was set beforehand, as do its trends."], "members": [{"member": "Ru(CO)", "note": "ωB97M-V is 0.42 eV from CCSD(T) for this value, so the main value is unsure. In the reference determinant of CCSD(T), Ru(CO)⁻ is a mixture of spins (⟨S²⟩ is 1.14, against 0.75 for a pure doublet), which makes CCSD(T) and B2GP-PLYP-D3(BJ) less sure.", "ωB97M-V": 0.92, "PBE0-D3(BJ)": 1.03, "r²SCAN-D4": 1.2, "B2GP-PLYP-D3(BJ)": 1.07, "CCSD(T)": 1.33}, {"member": "RuI(CO)", "note": "The methods disagree on the spin of RuI(CO): the doublet is lower in B2GP-PLYP-D3(BJ), by up to 0.02 eV. The relaxed RuI(CO) is taken as the quartet in every method.", "ωB97M-V": 2.58, "PBE0-D3(BJ)": 2.6, "r²SCAN-D4": 2.72, "B2GP-PLYP-D3(BJ)": 2.83, "CCSD(T)": 2.66}, {"member": "RuI2(CO)", "ωB97M-V": 3.33, "PBE0-D3(BJ)": 3.16, "r²SCAN-D4": 3.16, "B2GP-PLYP-D3(BJ)": 3.42, "CCSD(T)": 3.39}], "agreement": {"margin": 0.05, "all methods": {"on_each_member's_sign": {"agree": 3, "disagree": 0}, "on_each_pair's_order": {"agree": 3, "disagree": 0}}, "PBE0-D3(BJ) against ωB97M-V": {"on_each_member's_sign": {"agree": 3, "disagree": 0}, "on_each_pair's_order": {"agree": 3, "disagree": 0}, "mean_difference": -0.0133, "mean_absolute_difference_as_percent_of_the_mean_size": 4.4, "mean_absolute_difference_in_changes_between_members_as_percent_of_their_mean_size": 11.6}, "r²SCAN-D4 against ωB97M-V": {"on_each_member's_sign": {"agree": 3, "disagree": 0}, "on_each_pair's_order": {"agree": 3, "disagree": 0}, "mean_difference": 0.0833, "mean_absolute_difference_as_percent_of_the_mean_size": 8.6, "mean_absolute_difference_in_changes_between_members_as_percent_of_their_mean_size": 18.7}, "B2GP-PLYP-D3(BJ) against ωB97M-V": {"on_each_member's_sign": {"agree": 3, "disagree": 0}, "on_each_pair's_order": {"agree": 3, "disagree": 0}, "mean_difference": 0.163, "mean_absolute_difference_as_percent_of_the_mean_size": 7.2, "mean_absolute_difference_in_changes_between_members_as_percent_of_their_mean_size": 6.6}, "CCSD(T) against ωB97M-V": {"on_each_member's_sign": {"agree": 3, "disagree": 0}, "on_each_pair's_order": {"agree": 3, "disagree": 0}, "mean_difference": 0.183, "mean_absolute_difference_as_percent_of_the_mean_size": 8.1, "mean_absolute_difference_in_changes_between_members_as_percent_of_their_mean_size": 14.5}}}, {"quantity": "the peak of the total cross section for ionisation by electrons, in Å²", "methods_and_checks": ["The binary-encounter-Bethe (BEB) model, on PySCF's Hartree–Fock orbitals with its threshold moved to DFT's ionisation energy, or on G₀W₀'s levels from ωB97X-D3(BJ). Both have core potentials beyond Ne. On 1 measured peak cross section of a transition metal's compound, BEB on Hartree–Fock's levels is off by 0.30 Å² (2.0%), but that is too few to judge."], "members": [{"member": "Ru(CO)", "BEB on Hartree–Fock's levels": 9.43, "BEB on G₀W₀'s levels": 11.1}, {"member": "RuI(CO)", "note": "The methods disagree on the spin of RuI(CO): the doublet is lower in B2GP-PLYP-D3(BJ), by up to 0.02 eV. The relaxed RuI(CO) is taken as the quartet in every method.", "BEB on Hartree–Fock's levels": 13.0, "BEB on G₀W₀'s levels": 14.5}, {"member": "RuI2(CO)", "BEB on Hartree–Fock's levels": 16.7, "BEB on G₀W₀'s levels": 19.5}], "agreement": {"BEB on G₀W₀'s levels against BEB on Hartree–Fock's levels": {"on_each_member's_sign": {"agree": 3, "disagree": 0}, "on_each_pair's_order": {"agree": 3, "disagree": 0}, "mean_difference": 1.99, "mean_absolute_difference_as_percent_of_the_mean_size": 15.3, "mean_absolute_difference_in_changes_between_members_as_percent_of_their_mean_size": 17.9}}}, {"quantity": "the mean static electronic polarisability, in Å³", "methods_and_checks": ["ωB97M-V without its VV10 term, in PySCF, with all electrons in x2c-TZVPPall and diffuse functions. The polarisability is the electronic part alone, from the dipole in small static fields. The check that follows covers only the members that are marked as within it. On 16 measured polarisabilities (of hydrides, halides, three metallocenes and OsO4), ωB97M-V is off by a mean of 0.31 Å³ (3.6%), which passes the limit of 6% that was set beforehand, as do its trends."], "members": [{"member": "Ru(CO)", "ωB97M-V": 8.11}, {"member": "RuI(CO)", "note": "The methods disagree on the spin of RuI(CO): the doublet is lower in B2GP-PLYP-D3(BJ), by up to 0.02 eV. The relaxed RuI(CO) is taken as the quartet in every method.", "ωB97M-V": 14.1}, {"member": "RuI2(CO)", "ωB97M-V": 20.1}]}]}